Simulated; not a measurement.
{"formula": "RhAgZn2", "space_group": "P4/mmm", "property": "relaxed structure and formation energy", "method": {"name": "r²SCAN", "program": "dft", "known_error": "On alloys and other crystals with few anions or none in our tests, it missed measured formation enthalpies by 0.05 eV per atom and volumes by 1.5% on average. Its competing phases and elements may have used any of our builds. Put on one zero, their energies agreed within 0.13 meV per atom in nine of ten, but about one magnetic run in fifty ended in another state."}, "notes": ["DFT took every step of the relaxation. No distortion of lower symmetry was looked for, except any that an order of spins or orbitals brings, so the crystal may be unstable against one.", "The hull is built from a list of measured and predicted phases of these elements, in the same method. Most of those were relaxed by a learned potential and then loosely by DFT, which in a few left the potential's cell as it was.", "In our tests the cohesive energies of 22 transition metals missed by 0.4 eV per atom on average, and a compound carries its elements' errors in proportion.", "The states at the Fermi level are averaged over about 0.1 eV.", "The formation energy is relative to fcc Rh, fcc Ag and hcp Zn."], "caution": "Some of these results are doubtful; see the notes after them.", "values": {"formation_energy_eV_per_atom": -0.281, "energy_above_hull_meV_per_atom": 41, "cohesive_energy_eV_per_atom": 3.09, "band_gap_eV": 0.0, "states_at_fermi_level_per_eV_per_atom": 0.2, "unenhanced_sommerfeld_coefficient_mJ_per_K2_per_mol_of_atoms": 0.48, "density_g_per_cm3": 9.97, "volume_Å3_per_atom": 14.22, "magnetic_order": "none", "dimensions_of_bonding": 3, "is_polar": false, "nearest_neighbours_Å": {"Ag–Zn": 2.67, "Rh–Zn": 2.67}, "neighbours": {"Rh": "8 Zn at 2.67 Å and 4 Ag at 2.86 Å [cuboctahedron]", "Ag": "8 Zn at 2.67 Å and 4 Rh at 2.86 Å [cuboctahedron]", "Zn": "4 Rh at 2.67 Å, 4 Ag at 2.67 Å and 4 Zn at 2.86 Å [cuboctahedron]"}, "shortest_distances_of_other_pairs_Å": {"Rh–Rh": 3.46, "Ag–Ag": 3.46}, "lowest_mixture_of_other_formulas": [{"formula": "RhZn2", "space_group": "Cmcm", "share_of_atoms": 0.75, "formation_energy_eV_per_atom": -0.428, "structure_is_from": "Alexandria"}, {"formula": "Ag", "share_of_atoms": 0.25}], "energy_above_that_mixture_meV_per_atom": 41}, "structure": {"cell": {"a": 4.051, "c": 3.465}, "sites": [["Rh", "1a", 0, 0, 0], ["Ag", "1c", 0.5, 0.5, 0], ["Zn", "2e", 0, 0.5, 0.5]], "relaxed_in": "r²SCAN", "before_relaxation": {"source": "a calculated one from the Alexandria database", "space_group": "P4/mmm", "cell": {"a": 4.108, "c": 3.501}, "sites": [["Rh", "1a", 0, 0, 0], ["Ag", "1c", 0.5, 0.5, 0], ["Zn", "2e", 0, 0.5, 0.5]]}}, "notes_on_the_results": {"notes": ["Started from a learned potential's guess instead, DFT relaxes the crystal into another form, which isn't clearly lower.", "Another structure of this formula, one built by analogy with a form of RhAuZn₂, in space group Fm-3m, lies 24 meV per atom above the crystal.", "No lower state came from starting with parallel spins."]}, "run_times": {"relaxation_and_ground_state": ["The learned potential PET-MAD, first guess at the structure, which DFT may not use (4 atoms): 9 s on 4 vCPUs (AMD EPYC).", "r²SCAN single point, 13 runs: from 6 s (4 atoms, 160 k-points, spin-polarised) to 16 s (8 atoms, 256 k-points, spin-polarised, light settings) on 4 vCPUs (AMD EPYC), summing to 2.0 min.", "r²SCAN relaxation, 3 runs (4 atoms): from 10 s (250 k-points, 4 steps) to 12 s (686 k-points, 5 steps) on 4 vCPUs (AMD EPYC), summing to 33 s.", "r²SCAN relaxation, 2 runs (4 atoms, 6 steps): 12 s (3,630 k-points) and 13 s (3,718 k-points) on 16 vCPUs (AMD EPYC).", "r²SCAN single point with band energies (4 atoms, 768 k-points, bands at 328 k-points): 10 s on 4 vCPUs (AMD EPYC).", "Together these used 18 vCPU-minutes."]}}